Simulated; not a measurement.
{"formula": "Na3Ni3IO8", "space_group": "R-3m", "property": "relaxed structure and formation energy", "method": {"name": "r²SCAN+U (U = 2.4 eV on Ni)", "program": "dft", "known_error": "On oxides and halides with a U in our tests, it missed measured formation enthalpies by 0.03 eV per atom and volumes by 1% on average. Its competing phases and elements may have used any of our builds. Put on one zero, their energies agreed within 0.13 meV per atom in nine of ten, but about one magnetic run in fifty ended in another state."}, "notes": ["A learned potential took the relaxation's first steps, and DFT finished it. No distortion of lower symmetry was looked for, except any that an order of spins or orbitals brings, so the crystal may be unstable against one.", "The values with spin–orbit coupling rest on a further run, with no atom moved and the spins started along c. All the others leave it out.", "The hull is built from a list of measured and predicted phases of these elements, in the same method. Most of those were relaxed by a learned potential and then loosely by DFT, which in a few left the potential's cell as it was.", "The energies of the metals with a U, and of O₂, F₂ and Cl₂, each have a shift that is fitted to measured formation enthalpies.", "A label such as O1 counts that element's sites, in the structure's order.", "The formation energy is relative to bcc Na, Ni's fitted energy, solid I₂ and O₂'s fitted energy.", "Our list of phases has no other structure of this formula, so none was compared.", "In our tests on oxides of divalent Mn or Ni, the gap in r²SCAN with a U was mostly too narrow, by up to 1.8 eV.", "r²SCAN+U can choose the wrong magnetic order, or give one to a crystal that really has none."], "caution": "Some of these results are doubtful; see the notes after them.", "values": {"formation_energy_eV_per_atom": -1.261, "energy_above_hull_meV_per_atom": 30, "band_gap_eV": 1.37, "gap_is_direct": true, "least_direct_gap_eV": 1.37, "density_g_per_cm3": 4.74, "volume_Å3_per_atom": 11.68, "magnetic_order": "ferromagnetic", "kind_of_order_is_decided_in_this_method": false, "net_moment_μB_per_formula_unit": 6.0, "formation_energy_with_spin_orbit_eV_per_atom": -1.255, "band_gap_with_spin_orbit_eV": 1.37, "dimensions_of_bonding": 3, "is_polar": false, "nearest_neighbours_Å": {"I–O": 1.89, "Ni–O": 2.04, "Na–O": 2.34}, "neighbours": {"Na": "6 O (4 at 2.34 and 2 at 2.44 Å) [NaO₆ octahedron, angles 71 to 109°]", "Ni": "6 O (2 at 2.04 and 4 at 2.16 Å) [NiO₆ octahedron, angles 76 to 104°]", "I": "6 O at 1.89 Å [IO₆ octahedron]", "O1": "3 Ni at 2.04 Å and 3 Na at 2.44 Å", "O2": "1 I at 1.89 Å, 2 Ni at 2.16 Å and 2 Na at 2.34 Å"}, "shortest_distances_of_other_pairs_Å": {"Na–Na": 3.06, "Ni–Ni": 3.06, "Na–Ni": 3.23}, "lowest_mixture_of_other_formulas": [{"formula": "NiO", "space_group": "Fm-3m", "share_of_atoms": 0.347, "formation_energy_eV_per_atom": -1.234, "structure_is_from": "the Materials Project"}, {"formula": "Na5IO6", "space_group": "C2/m", "share_of_atoms": 0.32, "formation_energy_eV_per_atom": -1.536, "structure_is_from": "the Materials Project"}, {"formula": "Na2NiIO6", "space_group": "C2/c", "share_of_atoms": 0.267, "formation_energy_eV_per_atom": -1.136, "structure_is_from": "our own calculations"}, {"formula": "NaIO3", "space_group": "Pnma", "share_of_atoms": 0.067, "formation_energy_eV_per_atom": -1.045, "structure_is_from": "the Materials Project"}], "energy_above_that_mixture_meV_per_atom": 30}, "structure": {"cell": {"a": 6.113, "c": 16.245}, "sites": [["Na", "9d", 0.5, 0, 0.5], ["Ni", "9e", 0.5, 0, 0], ["I", "3a", 0, 0, 0], ["O", "6c", 0, 0, 0.2705], ["O", "18h", 0.1477, 0.8523, 0.0657]], "relaxed_in": "r²SCAN+U (U = 2.4 eV on Ni)", "before_relaxation": {"source": "a calculated one from the Alexandria database", "space_group": "R-3m", "cell": {"a": 6.18, "c": 16.452}, "sites": [["Na", "9d", 0.5, 0, 0.5], ["Ni", "9e", 0.5, 0, 0], ["I", "3a", 0, 0, 0], ["O", "6c", 0, 0, 0.2712], ["O", "18h", 0.1478, 0.8522, 0.0657]]}}, "notes_on_the_results": {"notes": ["Another state ties with parallel spins, which are shown by convention.", "Through its 6 O, Na shares edges with 4 Na, 4 Ni and 2 I, and corners with 6 Ni. Through its 6 O, Ni shares edges with 4 Na, 4 Ni and 2 I, and corners with 6 Na. Through its 6 O, I shares edges with 6 Na and 6 Ni.", "The magnetic order is undecided, since the lowest states are too close to rank with confidence.", "Occupations of the d shells' natural orbitals, out of 1 for each spin, with U = 2.4 eV on Ni: Ni, majority 1.00 × 4, 0.99 and minority 1.00 × 2, 0.99, 0.19, 0.10.", "The band gap is direct, at Γ. Both edges of the gap belong to the majority spin. The valence bands are as high at the zone-boundary point k = (0, 0, 1.5), to within 0.01 eV. Here k is in the reciprocal axes of the conventional cell."]}, "run_times": {"relaxation_and_ground_state": ["The learned potential PET-OMat, first guess at the structure, which DFT may not use (15 atoms): 11 s on 4 vCPUs (AMD EPYC).", "r²SCAN+U single point, 7 runs: from 8 s (15 atoms, 50 k-points, light settings) to 33 s (15 atoms, 6×6×6 k-mesh, spin-polarised) on 4 vCPUs (Intel Xeon), summing to 1.8 min.", "r²SCAN+U single point, 5 runs (30 atoms, spin-polarised): from 6 s (25 k-points, light settings) to 11 s (108 k-points) on 16 vCPUs (Intel Xeon), summing to 48 s.", "r²SCAN+U relaxation (15 atoms, 4×4×4 k-mesh, spin-polarised, 5 steps): 8 s on 16 vCPUs (Intel Xeon).", "r²SCAN+U single point with band energies, 2 runs (15 atoms, 6×6×6 k-mesh, spin-polarised): 10 s (bands at 18 k-points) and 17 s (bands at 61 k-points) on 16 vCPUs (Intel Xeon).", "r²SCAN+U single point with band energies (15 atoms, 50 k-points, bands at 12 k-points, spin-polarised): 11 s on 4 vCPUs (Intel Xeon).", "r²SCAN+U+SOC single point with band energies (15 atoms, 50 k-points, bands at 12 k-points): 18 s on 16 vCPUs (Intel Xeon).", "Together these used 36 vCPU-minutes."]}}